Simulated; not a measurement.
{"formula": "C17H14BrFO2S", "space_group": "P-1", "property": "band gap", "method": {"name": "HSE06, without phonons or spin–orbit coupling, but for the values that name the coupling", "program": "dft", "known_error": "In our tests on crystals of molecules or rare-gas atoms, HSE06's gap was 2 to 4.6 eV narrower than our G₀W₀'s and 3.8 narrower than one measured band gap, though 0.3 above one edge of absorption."}, "notes": ["Coordinates of k are in the reciprocal axes of the conventional cell."], "values": {"band_gap_eV": 4.25, "gap_type": "indirect", "valence_top_at": "zone-boundary point k = (0.5, 0.5, 0.5)", "conduction_bottom_at": "zone-boundary point k = (0.5, 0, 0.5)", "least_direct_gap_eV": 4.31, "least_direct_gap_at": "zone-boundary point k = (0.5, 0, 0.5)", "band_gap_with_spin_orbit_eV": 4.25}, "structure": {"cell": {"a": 7.416, "b": 8.271, "c": 12.86, "alpha": 72.12, "beta": 84.38, "gamma": 73.58}, "sites": [["C", "2i", 0.0592, 0.2844, 0.44], ["C", "2i", 0.0671, 0.413, 0.6537], ["C", "2i", 0.089, 0.446, 0.3823], ["C", "2i", 0.111, 0.0652, 0.2202], ["C", "2i", 0.1176, 0.7434, 0.5376], ["C", "2i", 0.1841, 0.0909, 0.1052], ["C", "2i", 0.211, 0.9575, 0.0558], ["C", "2i", 0.2281, 0.2484, 0.0443], ["C", "2i", 0.2469, 0.4373, 0.6328], ["C", "2i", 0.2727, 0.6014, 0.575], ["C", "2i", 0.276, 0.9911, 0.9492], ["C", "2i", 0.2984, 0.2829, 0.9375], ["C", "2i", 0.3189, 0.148, 0.8891], ["C", "2i", 0.3489, 0.4502, 0.8784], ["C", "2i", 0.372, 0.9575, 0.7879], ["C", "2i", 0.3812, 0.1225, 0.7835], ["C", "2i", 0.4113, 0.8592, 0.7065], ["H", "2i", 0.0192, 0.8335, 0.7763], ["H", "2i", 0.0475, 0.2845, 0.6979], ["H", "2i", 0.0868, 0.9351, 0.2538], ["H", "2i", 0.1343, 0.8718, 0.4908], ["H", "2i", 0.1824, 0.8326, 0.0998], ["H", "2i", 0.2108, 0.0769, 0.273], ["H", "2i", 0.2295, 0.4637, 0.3672], ["H", "2i", 0.223, 0.5551, 0.8451], ["H", "2i", 0.2809, 0.8465, 0.6811], ["H", "2i", 0.4136, 0.6181, 0.5599], ["H", "2i", 0.4119, 0.4955, 0.9334], ["H", "2i", 0.4475, 0.4328, 0.8116], ["H", "2i", 0.4796, 0.9275, 0.6343], ["H", "2i", 0.499, 0.2734, 0.2587], ["O", "2i", 0.3081, 0.8761, 0.8875], ["O", "2i", 0.3929, 0.6704, 0.316], ["S", "2i", 0.4558, 0.2565, 0.6628], ["Br", "2i", 0.1847, 0.4306, 0.1134], ["F", "2i", 0.2107, 0.147, 0.478]], "relaxed_in": "r²SCAN+rVV10", "starting_structure": "a measured one from the Crystallography Open Database"}, "ground_state": {"method": "r²SCAN+rVV10", "program": "dft", "energy_above_hull_meV_per_atom": 232, "band_gap_eV": 3.5, "magnetic_order": "none"}, "notes_on_the_results": {"notes": ["Spin–orbit coupling doesn't change the gap in r²SCAN on this structure, and so is taken not to change HSE06's.", "The remaining notes are on the crystal's structure and ground state.", "Its volume ends 5% smaller than in the measured structure from which it began. The calculation leaves out thermal and zero-point expansion."]}, "run_times": {"this_property": ["HSE06 single point with band energies (72 atoms, 12 k-points, bands at 7 k-points): 56 s on 32 vCPUs (Intel Xeon).", "r²SCAN single point, 2 runs (72 atoms): 7 s (18 k-points) and 48 s (75 k-points) on 16 vCPUs.", "r²SCAN single point with band energies, 3 runs (72 atoms, 18 k-points): from 20 s (bands at 15 k-points) to 1.7 min (bands at 96 k-points) on 16 vCPUs (Intel Xeon), summing to 2.7 min.", "r²SCAN+SOC single point with band energies (72 atoms, 18 k-points, with a search for the band edges over many further k-points): 52 s on 16 vCPUs (Intel Xeon).", "Together these used 1.7 vCPU-hours.", "Of these, the runs added for a study of the band edges with spin–orbit coupling (methods run: r²SCAN, r²SCAN+SOC) used 71 vCPU-minutes.", "A calculation may also rest on runs that weren't added for it."]}}